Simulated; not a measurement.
{"material": "amorphous Zr₀.₇Si₀.₃O₁.₂₂N₀.₅₂ on Ge", "family": "amorphous insulators on silicon, germanium and other cubic channels", "design": {"channel": "Ge", "host": "Zr", "guest": "Si", "share": 0.3, "nitrogen": 0.3}, "what": "one cell of amorphous Zr₀.₇Si₀.₃O₁.₂₂N₀.₅₂", "formula": "Zr27N20O48Si12", "method": "Quenched from the melt with the learned potential PET-MAD, which also gave the vibrations, and relaxed with its cell in r²SCAN (our DFT code). The gap with vibrations is from one snapshot, so its difference from the gap at rest is noisy. A gap is at Γ. It passes over one filled level for every 20 anions, and up to as many empty ones that are spread over fewer than ten atoms. The optical permittivity is from r²SCAN in VASP.", "check_against_measurements": {"summary": "This method failed its check, against internal photoemission from one group on 12 channels and photoemission from seven groups on silicon. Between channels, a change in the insulator's conduction edge over the channel's valence edge was 0.68 eV off (root mean square), where 0.5 was allowed and predicting no change gives 0.70. A change of insulator was 0.69 eV off for electrons, against 0.64, and 0.87 for holes, against 0.92. Without silica, both were about twice as far off as predicting no change. Against internal photoemission, the conduction edges of insulators other than silica lay 0.5 eV too low on silicon, on average, and 0.5 eV too high on germanium. Barriers for holes were 0.7 eV too high on average, and Al₂O₃'s and HfO₂'s on silicon 0.9 to 2.3 eV too high. Nine of the alloy channels weren't compared, SiGe among them. The channel's gap, which the barrier for electrons subtracts, is unchecked, as are the density, the permittivity and the bonds.", "properties": {}}, "caveats": ["By our own rule, a cell is partly crystallised if its cations' strongest Bragg peak is over half a perfect crystal's. Glassy ones have 0.15 to 0.4 of it, and some lie between.", "The hybrid's gaps of these glasses can miss those of real films by about 2 eV either way. Silica's is 9.9 eV against a measured 8.9 (Afanas'ev and Stesmans, 2000)."], "quench_ps": 14.1, "partly_crystallised": false, "density_g_cm3": 4.533, "optical_permittivity_zz": 4.512, "gap_ev": {"r2scan": 3.356, "hse06": 4.224, "dielectric_dependent_pbe0": 4.743, "dielectric_dependent_pbe0_with_vibrations": 4.527}, "cations": {"Si": {"anions_around": 4.0, "median_bond_angstrom": 1.647}, "Zr": {"anions_around": 6.185, "median_bond_angstrom": 2.167}}, "largest_force_left_ev_angstrom": 0.042, "structure_from_learned_potential": {"lattice_angstrom": [[11.187, 0.0, 0.0], [0.0, 11.187, 0.0], [0.0, 0.0, 11.187]], "sites_fractional": [["O", 0.9036, 0.4057, 0.0207], ["O", 0.6723, 0.0048, 0.2179], ["N", 0.136, 0.9487, 0.0769], ["O", 0.1264, 0.9922, 0.6848], ["N", 0.5762, 0.6695, 0.2651], ["N", 0.1279, 0.1413, 0.3908], ["Zr", 0.7546, 0.5404, 0.6753], ["Zr", 0.8062, 0.9085, 0.7191], ["Zr", 0.5112, 0.4979, 0.2533], ["O", 0.8099, 0.5511, 0.2249], ["Zr", 0.412, 0.1891, 0.0159], ["O", 0.5935, 0.7523, 0.0109], ["N", 0.1873, 0.3011, 0.6408], ["Zr", 0.7299, 0.4716, 0.9848], ["Zr", 0.2819, 0.4413, 0.5318], ["O", 0.5931, 0.1261, 0.7767], ["Si", 0.5613, 0.2487, 0.2344], ["O", 0.4486, 0.8561, 0.1702], ["O", 0.9072, 0.5215, 0.7822], ["O", 0.632, 0.3602, 0.304], ["Si", 0.3964, 0.9913, 0.5023], ["Si", 0.6342, 0.6982, 0.4035], ["Zr", 0.2789, 0.8997, 0.2113], ["O", 0.8375, 0.1503, 0.1072], ["N", 0.3569, 0.4645, 0.7064], ["N", 0.729, 0.2029, 0.5153], ["Zr", 0.133, 0.6988, 0.4829], ["O", 0.3462, 0.8555, 0.5228], ["O", 0.4071, 0.6283, 0.8984], ["N", 0.9076, 0.3149, 0.3555], ["Si", 0.5896, 0.0149, 0.8737], ["O", 0.2885, 0.1037, 0.1442], ["O", 0.2115, 0.7699, 0.3185], ["O", 0.3586, 0.5544, 0.1741], ["Zr", 0.976, 0.1683, 0.2714], ["N", 0.0704, 0.208, 0.0885], ["Si", 0.1668, 0.0943, 0.0431], ["N", 0.2127, 0.8574, 0.8518], ["O", 0.3132, 0.6371, 0.5562], ["Si", 0.4148, 0.7397, 0.5703], ["N", 0.7458, 0.314, 0.8752], ["O", 0.4353, 0.7485, 0.7128], ["O", 0.1931, 0.3308, 0.25], ["Zr", 0.8983, 0.8642, 0.3936], ["Zr", 0.0116, 0.548, 0.9421], ["Si", 0.8722, 0.6604, 0.1504], ["Si", 0.158, 0.8217, 0.9911], ["N", 0.6125, 0.3813, 0.6433], ["O", 0.8223, 0.7907, 0.1897], ["O", 0.9625, 0.848, 0.7751], ["Zr", 0.6921, 0.0412, 0.4194], ["O", 0.5805, 0.4817, 0.0817], ["Zr", 0.5865, 0.7283, 0.8221], ["Zr", 0.5152, 0.4219, 0.7876], ["O", 0.9624, 0.2209, 0.5909], ["O", 0.3311, 0.0674, 0.6103], ["O", 0.118, 0.5226, 0.5835], ["O", 0.7214, 0.5935, 0.4612], ["N", 0.5932, 0.1966, 0.0994], ["O", 0.4239, 0.2855, 0.8629], ["O", 0.6963, 0.8294, 0.3762], ["O", 0.6872, 0.0104, 0.9871], ["Zr", 0.4251, 0.686, 0.0671], ["Si", 0.1015, 0.8602, 0.7426], ["O", 0.1135, 0.4741, 0.089], ["O", 0.5396, 0.9942, 0.5112], ["O", 0.4268, 0.3008, 0.2137], ["O", 0.8395, 0.6286, 0.0111], ["Zr", 0.1833, 0.6103, 0.2121], ["O", 0.4634, 0.4708, 0.4313], ["Si", 0.7036, 0.0942, 0.1037], ["Zr", 0.239, 0.331, 0.8234], ["N", 0.8602, 0.4207, 0.5651], ["O", 0.1434, 0.7413, 0.6675], ["Zr", 0.2903, 0.1967, 0.3237], ["O", 0.2733, 0.3287, 0.0202], ["N", 0.6394, 0.8976, 0.7965], ["O", 0.0609, 0.718, 0.9559], ["O", 0.7363, 0.7175, 0.6961], ["Zr", 0.1298, 0.1389, 0.5712], ["O", 0.838, 0.0858, 0.78], ["N", 0.8755, 0.0321, 0.3393], ["Zr", 0.5535, 0.3165, 0.4803], ["N", 0.6465, 0.5471, 0.8324], ["Zr", 0.9041, 0.2431, 0.9476], ["O", 0.5555, 0.1614, 0.3507], ["O", 0.368, 0.2745, 0.4705], ["O", 0.1945, 0.5445, 0.3766], ["O", 0.0336, 0.2947, 0.8336], ["O", 0.347, 0.0165, 0.365], ["Zr", 0.6391, 0.8282, 0.1754], ["Zr", 0.8716, 0.5069, 0.3873], ["Zr", 0.728, 0.2151, 0.7189], ["Si", 0.8617, 0.2793, 0.4966], ["O", 0.8039, 0.9348, 0.5438], ["Si", 0.1598, 0.3367, 0.1104], ["N", 0.229, 0.1302, 0.9061], ["O", 0.9618, 0.6545, 0.426], ["O", 0.5382, 0.714, 0.5086], ["N", 0.4472, 0.0246, 0.9247], ["O", 0.052, 0.862, 0.4723], ["Zr", 0.0191, 0.4038, 0.6782], ["Zr", 0.3094, 0.0117, 0.7996], ["O", 0.0121, 0.6595, 0.182], ["Zr", 0.2717, 0.6222, 0.7634], ["N", 0.2554, 0.7497, 0.0855], ["N", 0.1543, 0.4999, 0.8332]]}, "structure_after_r2scan": {"lattice_angstrom": [[11.289, -0.03, -0.31], [-0.03, 11.333, 0.003], [-0.31, 0.003, 11.027]], "sites_fractional": [["O", 0.9059, 0.4184, 0.0226], ["O", 0.6798, 0.0099, 0.2325], ["N", 0.1349, 0.9484, 0.0741], ["O", 0.1298, 0.9871, 0.6717], ["N", 0.5662, 0.6665, 0.2497], ["N", 0.1346, 0.1481, 0.3903], ["Zr", 0.7511, 0.5288, 0.6737], ["Zr", 0.7954, 0.8653, 0.7071], ["Zr", 0.5075, 0.4913, 0.2424], ["O", 0.8023, 0.5541, 0.2052], ["Zr", 0.4108, 0.1817, 0.0154], ["O", 0.5915, 0.7544, 0.0191], ["N", 0.1903, 0.3051, 0.6433], ["Zr", 0.733, 0.4788, 0.9963], ["Zr", 0.2818, 0.4423, 0.5326], ["O", 0.6113, 0.1123, 0.7855], ["Si", 0.5629, 0.2472, 0.2351], ["O", 0.4504, 0.8652, 0.1782], ["O", 0.9107, 0.5261, 0.7729], ["O", 0.6341, 0.3592, 0.3062], ["Si", 0.3976, 0.9915, 0.5084], ["Si", 0.6229, 0.6913, 0.3941], ["Zr", 0.2769, 0.8998, 0.2169], ["O", 0.8371, 0.155, 0.1112], ["N", 0.3608, 0.4692, 0.7148], ["N", 0.7301, 0.2017, 0.5236], ["Zr", 0.1246, 0.688, 0.4748], ["O", 0.3468, 0.8579, 0.5244], ["O", 0.4076, 0.6495, 0.9038], ["N", 0.8995, 0.3127, 0.3554], ["Si", 0.5963, 0.0023, 0.8791], ["O", 0.2891, 0.1022, 0.1461], ["O", 0.2115, 0.7682, 0.3207], ["O", 0.3549, 0.5532, 0.1655], ["Zr", 0.974, 0.1718, 0.2741], ["N", 0.0732, 0.2068, 0.0857], ["Si", 0.1666, 0.0925, 0.042], ["N", 0.2111, 0.8551, 0.8497], ["O", 0.3099, 0.6382, 0.5556], ["Si", 0.4126, 0.7386, 0.5644], ["N", 0.7351, 0.329, 0.8819], ["O", 0.4414, 0.7479, 0.7083], ["O", 0.2024, 0.3305, 0.2501], ["Zr", 0.887, 0.8704, 0.3825], ["Zr", 0.0136, 0.5469, 0.9364], ["Si", 0.8727, 0.6658, 0.1431], ["Si", 0.1558, 0.8221, 0.9887], ["N", 0.6134, 0.3796, 0.6486], ["O", 0.8245, 0.7924, 0.1926], ["O", 0.964, 0.8555, 0.7645], ["Zr", 0.6873, 0.0471, 0.4309], ["O", 0.5763, 0.4699, 0.0751], ["Zr", 0.5786, 0.7214, 0.8346], ["Zr", 0.5226, 0.4168, 0.7957], ["O", 0.9701, 0.2239, 0.5879], ["O", 0.335, 0.0681, 0.6134], ["O", 0.1204, 0.5189, 0.5784], ["O", 0.7069, 0.5842, 0.4512], ["N", 0.5935, 0.1897, 0.1026], ["O", 0.426, 0.2835, 0.8674], ["O", 0.6909, 0.8185, 0.3723], ["O", 0.6859, 0.9961, 0.0062], ["Zr", 0.4245, 0.6958, 0.0801], ["Si", 0.101, 0.8596, 0.7327], ["O", 0.1202, 0.4712, 0.0856], ["O", 0.5406, 0.995, 0.5183], ["O", 0.4296, 0.2985, 0.2079], ["O", 0.8404, 0.6393, 0.9994], ["Zr", 0.1847, 0.6106, 0.2068], ["O", 0.4644, 0.4698, 0.4243], ["Si", 0.7068, 0.0941, 0.1125], ["Zr", 0.245, 0.3442, 0.8255], ["N", 0.8529, 0.4154, 0.5645], ["O", 0.1386, 0.7401, 0.66], ["Zr", 0.2957, 0.1967, 0.325], ["O", 0.2734, 0.3233, 0.0196], ["N", 0.6504, 0.8852, 0.8068], ["O", 0.0603, 0.7176, 0.9547], ["O", 0.7332, 0.7063, 0.6784], ["Zr", 0.1331, 0.1428, 0.5712], ["O", 0.865, 0.1378, 0.8146], ["N", 0.881, 0.0415, 0.3509], ["Zr", 0.5512, 0.3218, 0.4808], ["N", 0.6456, 0.5517, 0.8324], ["Zr", 0.9093, 0.25, 0.951], ["O", 0.5497, 0.1638, 0.3543], ["O", 0.3706, 0.2776, 0.4767], ["O", 0.198, 0.5424, 0.3719], ["O", 0.0392, 0.3219, 0.8446], ["O", 0.3459, 0.0184, 0.3688], ["Zr", 0.6368, 0.8373, 0.1782], ["Zr", 0.8522, 0.4983, 0.3773], ["Zr", 0.7293, 0.2196, 0.7317], ["Si", 0.8592, 0.2764, 0.4983], ["O", 0.7966, 0.9335, 0.5427], ["Si", 0.1637, 0.3349, 0.1081], ["N", 0.2319, 0.1244, 0.9065], ["O", 0.9557, 0.6298, 0.4214], ["O", 0.5273, 0.7132, 0.494], ["N", 0.4541, 0.0194, 0.9201], ["O", 0.0401, 0.8462, 0.4589], ["Zr", 0.0216, 0.4064, 0.6744], ["Zr", 0.3071, 0.0084, 0.8002], ["O", 0.0116, 0.6558, 0.1798], ["Zr", 0.2738, 0.6298, 0.763], ["N", 0.2551, 0.7543, 0.0897], ["N", 0.1613, 0.5124, 0.8323]]}, "run_times": ["r²SCAN and HSE06 on the channel's crystal in our DFT code (8 atoms): 44 s on 16 vCPUs (Intel Xeon).", "melt, quench and vibrations of the glass with PET-MAD, 6 runs (107 atoms): 1,400 to 2,606 s each on 4 vCPUs (AMD EPYC, Intel Xeon).", "r²SCAN relaxation of the glass in our DFT code, 6 runs (107 atoms): 253 to 746 s each on 16 vCPUs (AMD EPYC, Intel Xeon).", "levels of the glass in our DFT code, once with HSE06 and twice with dielectric-dependent PBE0, 6 runs (107 atoms): 296 to 709 s each on 16 vCPUs (Intel Xeon).", "melt and quench of the insulator on the channel with PET-MAD, 10 runs (239 atoms): 594 to 1,401 s each on 16 vCPUs (AMD EPYC, Intel Xeon).", "r²SCAN relaxation of the stack in our DFT code, 10 runs (239 atoms): 313 to 1,068 s each on 16 vCPUs (AMD EPYC, Intel Xeon)."]}